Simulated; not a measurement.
{"material": "amorphous La₀.₆Hf₀.₄O₁.₄₆N₀.₁₆ on 4H-SiC", "family": "amorphous insulators on GaN and silicon carbide", "design": {"channel": "4H-SiC", "host": "La", "guest": "Hf", "share": 0.4, "nitrogen": 0.1}, "what": "one periodic stack of amorphous La₀.₆Hf₀.₄O₁.₄₆N₀.₁₆ and 4H-SiC(0001), with two interfaces", "formula": "Hf14La21C120H24N7O61Si120", "method": "Quenched from the melt with the learned potential PET-MAD, and partly relaxed in r²SCAN with the channel's inner planes held. The barriers use this stack's line-up, HSE06 edges for the channel, and dielectric-dependent PBE0 edges for the vibrating glass. The channel is two mirrored halves, whose backs are capped with hydrogen and face each other across a gap.", "check_against_measurements": {"summary": "Barriers for holes were compared with 18 photoemission values from three groups, mostly of simple oxides on GaN. A change of insulator within one group's values was 0.63 eV off, against 1.03 eV for predicting no change, but among the metal oxides alone it was hardly better than predicting no change. Barriers for electrons failed the same check (1.6 eV off, no better than no change), and oxynitrides, the interface's own dipole and the other properties are unchecked.", "properties": {"barrier for holes": {"bar": "missed, with an error in a change of 0.63 eV, where 0.5 was allowed and predicting no change gives 1.03", "least_change_taken_as_resolved": "0.65 eV"}}, "failed": {"barrier for electrons": "an error in a change of 1.63 eV, against a bar of 0.50 and 1.60 for predicting no change"}}, "known_limit": "Against 12 measured cases on GaN and SiC, ten of this method's conduction edges were within about 0.8 eV, as often high as low. MgO's was about 3 eV too low, and that of an oxide of Al and Ti 1.5 eV too high. So a change in the barrier for electrons between insulators was no better than predicting none.", "caveats": ["By our own rule, a cell is partly crystallised if its cations' strongest Bragg peak is over half a perfect crystal's. Glassy ones have 0.15 to 0.4 of it, and some lie between.", "The hybrid's gaps of these glasses can miss those of real films by about 2 eV either way. Silica's is 9.9 eV against a measured 8.9 (Afanas'ev and Stesmans, 2000), and MgO's barriers on GaN are 2.3 eV for holes and 0.1 for electrons, against a measured 1.2 and 2.8 (Supardan and colleagues, 2019)."], "quench_ps": 13.8, "partly_crystallised": false, "strongest_bragg_peak_of_the_cations": 0.444, "barriers_ev": {"electrons": 0.75, "holes": 0.691}, "r2scan_gap_at_one_k_point_ev": 1.266, "largest_force_left_ev_angstrom": 0.049, "structure_from_learned_potential": {"lattice_angstrom": [[9.228, 5.328, 0.0], [-9.228, 5.328, 0.0], [0.0, 0.0, 45.364]], "sites_fractional": [["Si", 0.9981, 0.502, 0.5997], ["Si", 0.1666, 0.8376, 0.6039], ["Si", 0.0053, 0.0125, 0.6048], ["Si", 0.1651, 0.3437, 0.6041], ["Si", 0.3408, 0.6736, 0.605], ["Si", 0.3362, 0.1696, 0.6049], ["Si", 0.4994, 0.5039, 0.6056], ["Si", 0.6723, 0.8438, 0.6084], ["Si", 0.4988, 0.0008, 0.6034], ["Si", 0.6679, 0.333, 0.6029], ["Si", 0.8346, 0.67, 0.6056], ["Si", 0.8307, 0.1695, 0.605], ["C", 0.1691, 0.6707, 0.5905], ["C", 0.3325, 0.0023, 0.5898], ["C", 0.1717, 0.1763, 0.5908], ["C", 0.3354, 0.5047, 0.5903], ["C", 0.5052, 0.838, 0.5903], ["C", 0.5013, 0.3376, 0.5909], ["C", 0.6679, 0.6718, 0.5925], ["C", 0.8358, 0.0051, 0.5911], ["C", 0.6654, 0.1669, 0.5893], ["C", 0.8323, 0.5045, 0.5896], ["C", 0.9998, 0.8383, 0.5913], ["C", 0.9964, 0.3342, 0.5893], ["Si", 0.1672, 0.6673, 0.5485], ["Si", 0.3331, 0.0004, 0.5485], ["Si", 0.1677, 0.1685, 0.549], ["Si", 0.3342, 0.5008, 0.5489], ["Si", 0.5016, 0.834, 0.5491], ["Si", 0.4996, 0.3341, 0.549], ["Si", 0.6667, 0.6681, 0.5498], ["Si", 0.833, 0.0003, 0.5494], ["Si", 0.6663, 0.166, 0.5484], ["Si", 0.8331, 0.501, 0.5481], ["Si", 0.9995, 0.8343, 0.5492], ["Si", 0.9991, 0.3328, 0.5481], ["C", 0.1667, 0.5, 0.5348], ["C", 0.3333, 0.8333, 0.5348], ["C", 0.1667, 1.0, 0.5348], ["C", 0.3333, 0.3333, 0.5348], ["C", 0.5, 0.6667, 0.5348], ["C", 0.5, 0.1667, 0.5348], ["C", 0.6667, 0.5, 0.5348], ["C", 0.8333, 0.8333, 0.5348], ["C", 0.6667, 1.0, 0.5348], ["C", 0.8333, 0.3333, 0.5348], ["C", 0.0, 0.6667, 0.5348], ["C", 0.0, 0.1667, 0.5348], ["Si", 0.1667, 0.5, 0.4931], ["Si", 0.3333, 0.8333, 0.4931], ["Si", 0.1667, 1.0, 0.4931], ["Si", 0.3333, 0.3333, 0.4931], ["Si", 0.5, 0.6667, 0.4931], ["Si", 0.5, 0.1667, 0.4931], ["Si", 0.6667, 0.5, 0.4931], ["Si", 0.8333, 0.8333, 0.4931], ["Si", 0.6667, 1.0, 0.4931], ["Si", 0.8333, 0.3333, 0.4931], ["Si", 0.0, 0.6667, 0.4931], ["Si", 0.0, 0.1667, 0.4931], ["C", 0.1667, 0.6667, 0.4792], ["C", 0.3333, 0.0, 0.4792], ["C", 0.1667, 0.1667, 0.4792], ["C", 0.3333, 0.5, 0.4792], ["C", 0.5, 0.8333, 0.4792], ["C", 0.5, 0.3333, 0.4792], ["C", 0.6667, 0.6667, 0.4792], ["C", 0.8333, 0.0, 0.4792], ["C", 0.6667, 0.1667, 0.4792], ["C", 0.8333, 0.5, 0.4792], ["C", 0.0, 0.8333, 0.4792], ["C", 0.0, 0.3333, 0.4792], ["Si", 0.1667, 0.6667, 0.4376], ["Si", 0.3333, 0.0, 0.4376], ["Si", 0.1667, 0.1667, 0.4376], ["Si", 0.3333, 0.5, 0.4376], ["Si", 0.5, 0.8333, 0.4376], ["Si", 0.5, 0.3333, 0.4376], ["Si", 0.6667, 0.6667, 0.4376], ["Si", 0.8333, 0.0, 0.4376], ["Si", 0.6667, 0.1667, 0.4376], ["Si", 0.8333, 0.5, 0.4376], ["Si", 0.0, 0.8333, 0.4376], ["Si", 0.0, 0.3333, 0.4376], ["C", 1.0, 0.5, 0.4238], ["C", 0.1667, 0.8333, 0.4238], ["C", 0.0, 0.0, 0.4238], ["C", 0.1667, 0.3333, 0.4238], ["C", 0.3333, 0.6667, 0.4238], ["C", 0.3333, 0.1667, 0.4238], ["C", 0.5, 0.5, 0.4238], ["C", 0.6667, 0.8333, 0.4238], ["C", 0.5, 1.0, 0.4238], ["C", 0.6667, 0.3333, 0.4238], ["C", 0.8333, 0.6667, 0.4238], ["C", 0.8333, 0.1667, 0.4238], ["Si", 1.0, 0.5, 0.3821], ["Si", 0.1667, 0.8333, 0.3821], ["Si", 0.0, 0.0, 0.3821], ["Si", 0.1667, 0.3333, 0.3821], ["Si", 0.3333, 0.6667, 0.3821], ["Si", 0.3333, 0.1667, 0.3821], ["Si", 0.5, 0.5, 0.3821], ["Si", 0.6667, 0.8333, 0.3821], ["Si", 0.5, 1.0, 0.3821], ["Si", 0.6667, 0.3333, 0.3821], ["Si", 0.8333, 0.6667, 0.3821], ["Si", 0.8333, 0.1667, 0.3821], ["C", 0.1667, 0.6667, 0.3682], ["C", 0.3333, 0.0, 0.3682], ["C", 0.1667, 0.1667, 0.3682], ["C", 0.3333, 0.5, 0.3682], ["C", 0.5, 0.8333, 0.3682], ["C", 0.5, 0.3333, 0.3682], ["C", 0.6667, 0.6667, 0.3682], ["C", 0.8333, 0.0, 0.3682], ["C", 0.6667, 0.1667, 0.3682], ["C", 0.8333, 0.5, 0.3682], ["C", 0.0, 0.8333, 0.3682], ["C", 0.0, 0.3333, 0.3682], ["H", 0.1667, 0.6667, 0.3446], ["H", 0.3333, 0.0, 0.3446], ["H", 0.1667, 0.1667, 0.3446], ["H", 0.3333, 0.5, 0.3446], ["H", 0.5, 0.8333, 0.3446], ["H", 0.5, 0.3333, 0.3446], ["H", 0.6667, 0.6667, 0.3446], ["H", 0.8333, 0.0, 0.3446], ["H", 0.6667, 0.1667, 0.3446], ["H", 0.8333, 0.5, 0.3446], ["H", 0.0, 0.8333, 0.3446], ["H", 0.0, 0.3333, 0.3446], ["Si", 0.9946, 0.4931, 0.9991], ["Si", 0.1655, 0.8322, 0.0002], ["Si", 0.0042, 0.0002, 0.0013], ["Si", 0.1613, 0.3309, 0.9995], ["Si", 0.3274, 0.6642, 0.9986], ["Si", 0.3375, 0.1632, 0.9996], ["Si", 0.4955, 0.4959, 0.9976], ["Si", 0.6681, 0.8281, 1.0], ["Si", 0.4988, 0.9963, 0.0028], ["Si", 0.6658, 0.328, 0.9997], ["Si", 0.8343, 0.6639, 0.9992], ["Si", 0.8298, 0.1584, 0.9997], ["C", 0.1617, 0.662, 0.0134], ["C", 0.3326, 0.997, 0.0148], ["C", 0.1709, 0.1682, 0.0137], ["C", 0.3305, 0.4981, 0.0126], ["C", 0.4992, 0.828, 0.0133], ["C", 0.5007, 0.3326, 0.0132], ["C", 0.6641, 0.6606, 0.0131], ["C", 0.833, 0.9958, 0.0143], ["C", 0.6669, 0.1634, 0.0144], ["C", 0.8315, 0.496, 0.0136], ["C", 0.9991, 0.8313, 0.0143], ["C", 0.9951, 0.3279, 0.0138], ["Si", 0.1654, 0.6654, 0.0551], ["Si", 0.3334, 0.9997, 0.056], ["Si", 0.1679, 0.1675, 0.0553], ["Si", 0.333, 0.4997, 0.0547], ["Si", 0.4997, 0.8324, 0.0554], ["Si", 0.5002, 0.3339, 0.055], ["Si", 0.666, 0.6651, 0.0549], ["Si", 0.8332, 0.9993, 0.0556], ["Si", 0.6667, 0.1662, 0.0558], ["Si", 0.8331, 0.4995, 0.0552], ["Si", 0.9996, 0.8327, 0.0555], ["Si", 0.9991, 0.3325, 0.0553], ["C", 0.1667, 0.5, 0.0693], ["C", 0.3333, 0.8333, 0.0693], ["C", 0.1667, 1.0, 0.0693], ["C", 0.3333, 0.3333, 0.0693], ["C", 0.5, 0.6667, 0.0693], ["C", 0.5, 0.1667, 0.0693], ["C", 0.6667, 0.5, 0.0693], ["C", 0.8333, 0.8333, 0.0693], ["C", 0.6667, 1.0, 0.0693], ["C", 0.8333, 0.3333, 0.0693], ["C", 0.0, 0.6667, 0.0693], ["C", 0.0, 0.1667, 0.0693], ["Si", 0.1667, 0.5, 0.111], ["Si", 0.3333, 0.8333, 0.111], ["Si", 0.1667, 1.0, 0.111], ["Si", 0.3333, 0.3333, 0.111], ["Si", 0.5, 0.6667, 0.111], ["Si", 0.5, 0.1667, 0.111], ["Si", 0.6667, 0.5, 0.111], ["Si", 0.8333, 0.8333, 0.111], ["Si", 0.6667, 1.0, 0.111], ["Si", 0.8333, 0.3333, 0.111], ["Si", 0.0, 0.6667, 0.111], ["Si", 0.0, 0.1667, 0.111], ["C", 0.1667, 0.6667, 0.1249], ["C", 0.3333, 0.0, 0.1249], ["C", 0.1667, 0.1667, 0.1249], ["C", 0.3333, 0.5, 0.1249], ["C", 0.5, 0.8333, 0.1249], ["C", 0.5, 0.3333, 0.1249], ["C", 0.6667, 0.6667, 0.1249], ["C", 0.8333, 0.0, 0.1249], ["C", 0.6667, 0.1667, 0.1249], ["C", 0.8333, 0.5, 0.1249], ["C", 0.0, 0.8333, 0.1249], ["C", 0.0, 0.3333, 0.1249], ["Si", 0.1667, 0.6667, 0.1665], ["Si", 0.3333, 0.0, 0.1665], ["Si", 0.1667, 0.1667, 0.1665], ["Si", 0.3333, 0.5, 0.1665], ["Si", 0.5, 0.8333, 0.1665], ["Si", 0.5, 0.3333, 0.1665], ["Si", 0.6667, 0.6667, 0.1665], ["Si", 0.8333, 0.0, 0.1665], ["Si", 0.6667, 0.1667, 0.1665], ["Si", 0.8333, 0.5, 0.1665], ["Si", 0.0, 0.8333, 0.1665], ["Si", 0.0, 0.3333, 0.1665], ["C", 1.0, 0.5, 0.1803], ["C", 0.1667, 0.8333, 0.1803], ["C", 0.0, 0.0, 0.1803], ["C", 0.1667, 0.3333, 0.1803], ["C", 0.3333, 0.6667, 0.1803], ["C", 0.3333, 0.1667, 0.1803], ["C", 0.5, 0.5, 0.1803], ["C", 0.6667, 0.8333, 0.1803], ["C", 0.5, 1.0, 0.1803], ["C", 0.6667, 0.3333, 0.1803], ["C", 0.8333, 0.6667, 0.1803], ["C", 0.8333, 0.1667, 0.1803], ["Si", 1.0, 0.5, 0.222], ["Si", 0.1667, 0.8333, 0.222], ["Si", 0.0, 0.0, 0.222], ["Si", 0.1667, 0.3333, 0.222], ["Si", 0.3333, 0.6667, 0.222], ["Si", 0.3333, 0.1667, 0.222], ["Si", 0.5, 0.5, 0.222], ["Si", 0.6667, 0.8333, 0.222], ["Si", 0.5, 1.0, 0.222], ["Si", 0.6667, 0.3333, 0.222], ["Si", 0.8333, 0.6667, 0.222], ["Si", 0.8333, 0.1667, 0.222], ["C", 0.1667, 0.6667, 0.2359], ["C", 0.3333, 0.0, 0.2359], ["C", 0.1667, 0.1667, 0.2359], ["C", 0.3333, 0.5, 0.2359], ["C", 0.5, 0.8333, 0.2359], ["C", 0.5, 0.3333, 0.2359], ["C", 0.6667, 0.6667, 0.2359], ["C", 0.8333, 0.0, 0.2359], ["C", 0.6667, 0.1667, 0.2359], ["C", 0.8333, 0.5, 0.2359], ["C", 0.0, 0.8333, 0.2359], ["C", 0.0, 0.3333, 0.2359], ["H", 0.1667, 0.6667, 0.2595], ["H", 0.3333, 0.0, 0.2595], ["H", 0.1667, 0.1667, 0.2595], ["H", 0.3333, 0.5, 0.2595], ["H", 0.5, 0.8333, 0.2595], ["H", 0.5, 0.3333, 0.2595], ["H", 0.6667, 0.6667, 0.2595], ["H", 0.8333, 0.0, 0.2595], ["H", 0.6667, 0.1667, 0.2595], ["H", 0.8333, 0.5, 0.2595], ["H", 0.0, 0.8333, 0.2595], ["H", 0.0, 0.3333, 0.2595], ["Hf", 0.5556, 0.8038, 0.8018], ["O", 0.8376, 0.6618, 0.6421], ["O", 0.6546, 0.6462, 0.894], ["La", 0.6376, 0.4916, 0.7948], ["O", 0.5222, 0.3717, 0.8408], ["Hf", 0.0323, 0.6017, 0.8111], ["O", 0.9895, 0.1433, 0.915], ["O", 0.1713, 0.8417, 0.965], ["O", 0.6766, 0.5, 0.7425], ["O", 0.5392, 0.8559, 0.6985], ["O", 0.8206, 0.145, 0.9636], ["O", 0.9535, 0.9436, 0.8538], ["La", 0.2496, 0.2407, 0.9318], ["O", 0.4688, 0.5887, 0.8163], ["La", 0.6545, 0.4576, 0.6724], ["O", 0.6204, 0.0154, 0.7812], ["O", 0.1945, 0.0432, 0.6904], ["O", 0.9169, 0.6756, 0.7867], ["O", 0.678, 0.9322, 0.9123], ["O", 0.8674, 0.5582, 0.8927], ["O", 0.754, 0.8524, 0.7888], ["La", 0.9226, 0.8673, 0.6745], ["O", 0.9866, 0.466, 0.7059], ["O", 0.3224, 0.6734, 0.963], ["O", 0.1143, 0.5839, 0.7714], ["O", 0.0131, 0.0116, 0.9657], ["Hf", 0.5231, 0.5508, 0.8591], ["La", 0.3388, 0.7574, 0.734], ["La", 0.7412, 0.8905, 0.7367], ["N", 0.3467, 0.6765, 0.6418], ["Hf", 0.2018, 0.4428, 0.8698], ["O", 0.4967, 0.5036, 0.6427], ["La", 0.1116, 0.6876, 0.9288], ["O", 0.8196, 0.171, 0.6405], ["O", 0.9289, 0.8481, 0.9109], ["Hf", 0.8804, 0.7343, 0.8725], ["N", 0.3419, 0.552, 0.7031], ["Hf", 0.3253, 0.9865, 0.6691], ["O", 0.5243, 0.1067, 0.689], ["Hf", 0.9636, 0.3111, 0.9321], ["O", 0.1621, 0.2892, 0.8355], ["O", 0.4912, 0.9989, 0.6393], ["Hf", 0.9529, 0.2852, 0.7283], ["O", 0.0523, 0.7512, 0.8432], ["Hf", 0.8553, 0.9473, 0.9359], ["N", 0.9527, 0.8699, 0.7317], ["La", 0.9715, 0.8961, 0.806], ["La", 0.6787, 0.4885, 0.9308], ["O", 0.7892, 0.237, 0.9049], ["N", 0.3429, 0.3738, 0.8852], ["O", 0.8093, 0.3312, 0.7522], ["O", 0.6639, 0.312, 0.964], ["Hf", 0.78, 0.2213, 0.7924], ["La", 0.7125, 0.3273, 0.8639], ["O", 0.4516, 0.3386, 0.7047], ["La", 0.1754, 0.0739, 0.7405], ["O", 0.0218, 0.0348, 0.6403], ["O", 0.9862, 0.4781, 0.9627], ["Hf", 0.4771, 0.5149, 0.7293], ["La", 0.8046, 0.0358, 0.8683], ["O", 0.9622, 0.2291, 0.7747], ["O", 0.7367, 0.6454, 0.8395], ["O", 0.3508, 0.158, 0.964], ["O", 0.4861, 0.4914, 0.9611], ["O", 0.2306, 0.0529, 0.7984], ["O", 0.5795, 0.2358, 0.7885], ["O", 0.8413, 0.4271, 0.8145], ["La", 0.3449, 0.8178, 0.8571], ["O", 0.6509, 0.6606, 0.6983], ["N", 0.8041, 0.1098, 0.7072], ["O", 0.1507, 0.365, 0.6392], ["N", 0.1117, 0.4689, 0.9062], ["O", 0.3413, 0.161, 0.6409], ["O", 0.5892, 0.8703, 0.8432], ["La", 0.5742, 0.2256, 0.7336], ["O", 0.6802, 0.3349, 0.6381], ["La", 0.2952, 0.1781, 0.8515], ["O", 0.3911, 0.634, 0.8732], ["La", 0.9298, 0.619, 0.739], ["O", 0.4247, 0.0547, 0.8406], ["O", 0.535, 0.2479, 0.9032], ["La", 0.1262, 0.5833, 0.6636], ["O", 0.5042, 0.6953, 0.757], ["O", 0.1438, 0.3286, 0.9634], ["O", 0.1189, 0.2467, 0.7216], ["Hf", 0.6694, 0.039, 0.6705], ["La", 0.5597, 0.0888, 0.9321], ["O", 0.7815, 0.1835, 0.8363], ["La", 0.2369, 0.2791, 0.6747], ["O", 0.8382, 0.6588, 0.9637], ["Hf", 0.4976, 0.6882, 0.6705], ["O", 0.3627, 0.8186, 0.8013], ["O", 0.6768, 0.8257, 0.9639], ["O", 0.3594, 0.8483, 0.9088], ["N", 0.6806, 0.8604, 0.6465], ["O", 0.3665, 0.0067, 0.7501], ["Hf", 0.4117, 0.0298, 0.7952], ["O", 0.2278, 0.7994, 0.6949], ["La", 0.4724, 0.6971, 0.9246], ["La", 0.2175, 0.4189, 0.792], ["O", 0.387, 0.3857, 0.7656], ["O", 0.1624, 0.5498, 0.8348], ["O", 0.1669, 0.8355, 0.6401]]}, "structure_after_r2scan": {"lattice_angstrom": [[9.228, 5.328, 0.0], [-9.228, 5.328, 0.0], [0.0, 0.0, 45.364]], "sites_fractional": [["Si", 0.9987, 0.5011, 0.5945], ["Si", 0.166, 0.8381, 0.6042], ["Si", 0.0054, 0.0126, 0.6049], ["Si", 0.1667, 0.344, 0.6039], ["Si", 0.3443, 0.673, 0.605], ["Si", 0.3369, 0.1691, 0.6046], ["Si", 0.5005, 0.503, 0.6054], ["Si", 0.6738, 0.8438, 0.6083], ["Si", 0.499, 0.9998, 0.6032], ["Si", 0.6678, 0.331, 0.603], ["Si", 0.8353, 0.6697, 0.6057], ["Si", 0.8297, 0.1674, 0.6049], ["C", 0.1689, 0.6695, 0.5912], ["C", 0.3325, 0.0011, 0.5899], ["C", 0.172, 0.1761, 0.5909], ["C", 0.3364, 0.504, 0.5901], ["C", 0.5059, 0.8379, 0.5902], ["C", 0.5023, 0.3369, 0.5908], ["C", 0.6688, 0.6711, 0.5926], ["C", 0.8368, 0.0054, 0.5908], ["C", 0.6655, 0.1661, 0.5893], ["C", 0.8329, 0.5035, 0.5896], ["C", 0.9999, 0.8382, 0.5914], ["C", 0.9966, 0.3332, 0.5892], ["Si", 0.1679, 0.6676, 0.548], ["Si", 0.333, 0.0005, 0.5487], ["Si", 0.1681, 0.1686, 0.5491], ["Si", 0.335, 0.5006, 0.5489], ["Si", 0.5022, 0.8339, 0.5491], ["Si", 0.4996, 0.3336, 0.5491], ["Si", 0.667, 0.6683, 0.55], ["Si", 0.8329, 0.0001, 0.5494], ["Si", 0.6658, 0.1654, 0.5484], ["Si", 0.8323, 0.5006, 0.5475], ["Si", 0.9994, 0.8347, 0.5493], ["Si", 0.9988, 0.3317, 0.5475], ["C", 0.1667, 0.5, 0.5348], ["C", 0.3333, 0.8333, 0.5348], ["C", 0.1667, 1.0, 0.5348], ["C", 0.3333, 0.3333, 0.5348], ["C", 0.5, 0.6667, 0.5348], ["C", 0.5, 0.1667, 0.5348], ["C", 0.6667, 0.5, 0.5348], ["C", 0.8333, 0.8333, 0.5348], ["C", 0.6667, 1.0, 0.5348], ["C", 0.8333, 0.3333, 0.5348], ["C", 0.0, 0.6667, 0.5348], ["C", 0.0, 0.1667, 0.5348], ["Si", 0.1667, 0.5, 0.4931], ["Si", 0.3333, 0.8333, 0.4931], ["Si", 0.1667, 1.0, 0.4931], ["Si", 0.3333, 0.3333, 0.4931], ["Si", 0.5, 0.6667, 0.4931], ["Si", 0.5, 0.1667, 0.4931], ["Si", 0.6667, 0.5, 0.4931], ["Si", 0.8333, 0.8333, 0.4931], ["Si", 0.6667, 1.0, 0.4931], ["Si", 0.8333, 0.3333, 0.4931], ["Si", 0.0, 0.6667, 0.4931], ["Si", 0.0, 0.1667, 0.4931], ["C", 0.1667, 0.6667, 0.4792], ["C", 0.3333, 0.0, 0.4792], ["C", 0.1667, 0.1667, 0.4792], ["C", 0.3333, 0.5, 0.4792], ["C", 0.5, 0.8333, 0.4792], ["C", 0.5, 0.3333, 0.4792], ["C", 0.6667, 0.6667, 0.4792], ["C", 0.8333, 0.0, 0.4792], ["C", 0.6667, 0.1667, 0.4792], ["C", 0.8333, 0.5, 0.4792], ["C", 0.0, 0.8333, 0.4792], ["C", 0.0, 0.3333, 0.4792], ["Si", 0.1667, 0.6667, 0.4376], ["Si", 0.3333, 0.0, 0.4376], ["Si", 0.1667, 0.1667, 0.4376], ["Si", 0.3333, 0.5, 0.4376], ["Si", 0.5, 0.8333, 0.4376], ["Si", 0.5, 0.3333, 0.4376], ["Si", 0.6667, 0.6667, 0.4376], ["Si", 0.8333, 0.0, 0.4376], ["Si", 0.6667, 0.1667, 0.4376], ["Si", 0.8333, 0.5, 0.4376], ["Si", 0.0, 0.8333, 0.4376], ["Si", 0.0, 0.3333, 0.4376], ["C", 1.0, 0.5, 0.4238], ["C", 0.1667, 0.8333, 0.4238], ["C", 0.0, 0.0, 0.4238], ["C", 0.1667, 0.3333, 0.4238], ["C", 0.3333, 0.6667, 0.4238], ["C", 0.3333, 0.1667, 0.4238], ["C", 0.5, 0.5, 0.4238], ["C", 0.6667, 0.8333, 0.4238], ["C", 0.5, 1.0, 0.4238], ["C", 0.6667, 0.3333, 0.4238], ["C", 0.8333, 0.6667, 0.4238], ["C", 0.8333, 0.1667, 0.4238], ["Si", 1.0, 0.5, 0.3821], ["Si", 0.1667, 0.8333, 0.3821], ["Si", 0.0, 0.0, 0.3821], ["Si", 0.1667, 0.3333, 0.3821], ["Si", 0.3333, 0.6667, 0.3821], ["Si", 0.3333, 0.1667, 0.3821], ["Si", 0.5, 0.5, 0.3821], ["Si", 0.6667, 0.8333, 0.3821], ["Si", 0.5, 1.0, 0.3821], ["Si", 0.6667, 0.3333, 0.3821], ["Si", 0.8333, 0.6667, 0.3821], ["Si", 0.8333, 0.1667, 0.3821], ["C", 0.1667, 0.6667, 0.3682], ["C", 0.3333, 0.0, 0.3682], ["C", 0.1667, 0.1667, 0.3682], ["C", 0.3333, 0.5, 0.3682], ["C", 0.5, 0.8333, 0.3682], ["C", 0.5, 0.3333, 0.3682], ["C", 0.6667, 0.6667, 0.3682], ["C", 0.8333, 0.0, 0.3682], ["C", 0.6667, 0.1667, 0.3682], ["C", 0.8333, 0.5, 0.3682], ["C", 0.0, 0.8333, 0.3682], ["C", 0.0, 0.3333, 0.3682], ["H", 0.1667, 0.6667, 0.3446], ["H", 0.3333, 0.0, 0.3446], ["H", 0.1667, 0.1667, 0.3446], ["H", 0.3333, 0.5, 0.3446], ["H", 0.5, 0.8333, 0.3446], ["H", 0.5, 0.3333, 0.3446], ["H", 0.6667, 0.6667, 0.3446], ["H", 0.8333, 0.0, 0.3446], ["H", 0.6667, 0.1667, 0.3446], ["H", 0.8333, 0.5, 0.3446], ["H", 0.0, 0.8333, 0.3446], ["H", 0.0, 0.3333, 0.3446], ["Si", 0.9948, 0.4926, 0.9988], ["Si", 0.1639, 0.8297, 0.0001], ["Si", 0.0039, 0.9993, 0.0013], ["Si", 0.1613, 0.3299, 0.9995], ["Si", 0.3266, 0.6625, 0.9984], ["Si", 0.3374, 0.164, 0.9995], ["Si", 0.4959, 0.4959, 0.9976], ["Si", 0.6707, 0.8286, 0.9996], ["Si", 0.4975, 0.9949, 0.009], ["Si", 0.6649, 0.3296, 0.9995], ["Si", 0.8339, 0.664, 0.9993], ["Si", 0.831, 0.1586, 0.9995], ["C", 0.1621, 0.6613, 0.0134], ["C", 0.3314, 0.9961, 0.0149], ["C", 0.1707, 0.1672, 0.0137], ["C", 0.3306, 0.4978, 0.0125], ["C", 0.4998, 0.8279, 0.0129], ["C", 0.5002, 0.3324, 0.0133], ["C", 0.6641, 0.6609, 0.0131], ["C", 0.8334, 0.9961, 0.0142], ["C", 0.666, 0.163, 0.014], ["C", 0.8317, 0.4958, 0.0134], ["C", 0.9992, 0.8307, 0.0143], ["C", 0.9951, 0.3277, 0.0137], ["Si", 0.1648, 0.6645, 0.0549], ["Si", 0.3323, 0.9996, 0.0566], ["Si", 0.168, 0.1677, 0.0552], ["Si", 0.3325, 0.4992, 0.0545], ["Si", 0.4999, 0.8316, 0.0561], ["Si", 0.5001, 0.3344, 0.0549], ["Si", 0.6663, 0.6652, 0.0548], ["Si", 0.8338, 0.9993, 0.0555], ["Si", 0.6673, 0.167, 0.0564], ["Si", 0.8331, 0.4998, 0.0549], ["Si", 0.9992, 0.8321, 0.0554], ["Si", 0.9993, 0.3324, 0.0551], ["C", 0.1667, 0.5, 0.0693], ["C", 0.3333, 0.8333, 0.0693], ["C", 0.1667, 1.0, 0.0693], ["C", 0.3333, 0.3333, 0.0693], ["C", 0.5, 0.6667, 0.0693], ["C", 0.5, 0.1667, 0.0693], ["C", 0.6667, 0.5, 0.0693], ["C", 0.8333, 0.8333, 0.0693], ["C", 0.6667, 1.0, 0.0693], ["C", 0.8333, 0.3333, 0.0693], ["C", 0.0, 0.6667, 0.0693], ["C", 0.0, 0.1667, 0.0693], ["Si", 0.1667, 0.5, 0.111], ["Si", 0.3333, 0.8333, 0.111], ["Si", 0.1667, 1.0, 0.111], ["Si", 0.3333, 0.3333, 0.111], ["Si", 0.5, 0.6667, 0.111], ["Si", 0.5, 0.1667, 0.111], ["Si", 0.6667, 0.5, 0.111], ["Si", 0.8333, 0.8333, 0.111], ["Si", 0.6667, 1.0, 0.111], ["Si", 0.8333, 0.3333, 0.111], ["Si", 0.0, 0.6667, 0.111], ["Si", 0.0, 0.1667, 0.111], ["C", 0.1667, 0.6667, 0.1249], ["C", 0.3333, 0.0, 0.1249], ["C", 0.1667, 0.1667, 0.1249], ["C", 0.3333, 0.5, 0.1249], ["C", 0.5, 0.8333, 0.1249], ["C", 0.5, 0.3333, 0.1249], ["C", 0.6667, 0.6667, 0.1249], ["C", 0.8333, 0.0, 0.1249], ["C", 0.6667, 0.1667, 0.1249], ["C", 0.8333, 0.5, 0.1249], ["C", 0.0, 0.8333, 0.1249], ["C", 0.0, 0.3333, 0.1249], ["Si", 0.1667, 0.6667, 0.1665], ["Si", 0.3333, 0.0, 0.1665], ["Si", 0.1667, 0.1667, 0.1665], ["Si", 0.3333, 0.5, 0.1665], ["Si", 0.5, 0.8333, 0.1665], ["Si", 0.5, 0.3333, 0.1665], ["Si", 0.6667, 0.6667, 0.1665], ["Si", 0.8333, 0.0, 0.1665], ["Si", 0.6667, 0.1667, 0.1665], ["Si", 0.8333, 0.5, 0.1665], ["Si", 0.0, 0.8333, 0.1665], ["Si", 0.0, 0.3333, 0.1665], ["C", 1.0, 0.5, 0.1803], ["C", 0.1667, 0.8333, 0.1803], ["C", 0.0, 0.0, 0.1803], ["C", 0.1667, 0.3333, 0.1803], ["C", 0.3333, 0.6667, 0.1803], ["C", 0.3333, 0.1667, 0.1803], ["C", 0.5, 0.5, 0.1803], ["C", 0.6667, 0.8333, 0.1803], ["C", 0.5, 1.0, 0.1803], ["C", 0.6667, 0.3333, 0.1803], ["C", 0.8333, 0.6667, 0.1803], ["C", 0.8333, 0.1667, 0.1803], ["Si", 1.0, 0.5, 0.222], ["Si", 0.1667, 0.8333, 0.222], ["Si", 0.0, 0.0, 0.222], ["Si", 0.1667, 0.3333, 0.222], ["Si", 0.3333, 0.6667, 0.222], ["Si", 0.3333, 0.1667, 0.222], ["Si", 0.5, 0.5, 0.222], ["Si", 0.6667, 0.8333, 0.222], ["Si", 0.5, 1.0, 0.222], ["Si", 0.6667, 0.3333, 0.222], ["Si", 0.8333, 0.6667, 0.222], ["Si", 0.8333, 0.1667, 0.222], ["C", 0.1667, 0.6667, 0.2359], ["C", 0.3333, 0.0, 0.2359], ["C", 0.1667, 0.1667, 0.2359], ["C", 0.3333, 0.5, 0.2359], ["C", 0.5, 0.8333, 0.2359], ["C", 0.5, 0.3333, 0.2359], ["C", 0.6667, 0.6667, 0.2359], ["C", 0.8333, 0.0, 0.2359], ["C", 0.6667, 0.1667, 0.2359], ["C", 0.8333, 0.5, 0.2359], ["C", 0.0, 0.8333, 0.2359], ["C", 0.0, 0.3333, 0.2359], ["H", 0.1667, 0.6667, 0.2595], ["H", 0.3333, 0.0, 0.2595], ["H", 0.1667, 0.1667, 0.2595], ["H", 0.3333, 0.5, 0.2595], ["H", 0.5, 0.8333, 0.2595], ["H", 0.5, 0.3333, 0.2595], ["H", 0.6667, 0.6667, 0.2595], ["H", 0.8333, 0.0, 0.2595], ["H", 0.6667, 0.1667, 0.2595], ["H", 0.8333, 0.5, 0.2595], ["H", 0.0, 0.8333, 0.2595], ["H", 0.0, 0.3333, 0.2595], ["Hf", 0.562, 0.8068, 0.8014], ["O", 0.8408, 0.6565, 0.642], ["O", 0.6604, 0.6492, 0.8942], ["La", 0.6416, 0.4927, 0.7947], ["O", 0.529, 0.3762, 0.841], ["Hf", 0.0384, 0.6046, 0.8109], ["O", 0.9935, 0.1406, 0.9151], ["O", 0.1744, 0.8413, 0.9651], ["O", 0.6765, 0.4985, 0.742], ["O", 0.546, 0.8607, 0.698], ["O", 0.8182, 0.1471, 0.9635], ["O", 0.9666, 0.9486, 0.8543], ["La", 0.2604, 0.2484, 0.9316], ["O", 0.4775, 0.5921, 0.8158], ["La", 0.6498, 0.4512, 0.6725], ["O", 0.6284, 0.0203, 0.7798], ["O", 0.1949, 0.0409, 0.6899], ["O", 0.9226, 0.6776, 0.7868], ["O", 0.686, 0.933, 0.9118], ["O", 0.8706, 0.5566, 0.8922], ["O", 0.7611, 0.8599, 0.7884], ["La", 0.9302, 0.8643, 0.6743], ["O", 0.991, 0.4743, 0.7061], ["O", 0.3266, 0.6757, 0.9629], ["O", 0.1231, 0.5868, 0.7716], ["O", 0.0114, 0.0092, 0.9659], ["Hf", 0.5309, 0.5564, 0.8589], ["La", 0.3423, 0.7586, 0.7349], ["La", 0.7458, 0.9001, 0.7367], ["N", 0.3523, 0.678, 0.6417], ["Hf", 0.2059, 0.4442, 0.8699], ["O", 0.4964, 0.5013, 0.6424], ["La", 0.1173, 0.6876, 0.9287], ["O", 0.8214, 0.1715, 0.6403], ["O", 0.9403, 0.8445, 0.911], ["Hf", 0.8905, 0.7361, 0.872], ["N", 0.3431, 0.5546, 0.7026], ["Hf", 0.3265, 0.9865, 0.669], ["O", 0.5264, 0.1146, 0.6877], ["Hf", 0.9683, 0.3091, 0.9322], ["O", 0.1628, 0.2906, 0.8361], ["O", 0.4917, 0.9972, 0.6391], ["Hf", 0.9565, 0.2929, 0.7285], ["O", 0.0611, 0.753, 0.8436], ["Hf", 0.8609, 0.9417, 0.9352], ["N", 0.956, 0.8737, 0.731], ["La", 0.9756, 0.8983, 0.8059], ["La", 0.6848, 0.4923, 0.9306], ["O", 0.7931, 0.2366, 0.9047], ["N", 0.3486, 0.3774, 0.8853], ["O", 0.8198, 0.3433, 0.7536], ["O", 0.6635, 0.3124, 0.964], ["Hf", 0.786, 0.2243, 0.7925], ["La", 0.7171, 0.3285, 0.8634], ["O", 0.4474, 0.3358, 0.705], ["La", 0.183, 0.082, 0.7402], ["O", 0.0229, 0.0352, 0.6404], ["O", 0.988, 0.4784, 0.9624], ["Hf", 0.4791, 0.5156, 0.7292], ["La", 0.8143, 0.039, 0.8681], ["O", 0.9678, 0.2314, 0.7744], ["O", 0.7449, 0.6513, 0.8394], ["O", 0.3521, 0.1549, 0.9641], ["O", 0.4879, 0.4898, 0.961], ["O", 0.2344, 0.0552, 0.7973], ["O", 0.5847, 0.2378, 0.7889], ["O", 0.8495, 0.4298, 0.8151], ["La", 0.3484, 0.8179, 0.8564], ["O", 0.6525, 0.6577, 0.6978], ["N", 0.7928, 0.1247, 0.7088], ["O", 0.1492, 0.3672, 0.6388], ["N", 0.1166, 0.4688, 0.9066], ["O", 0.3428, 0.1611, 0.6406], ["O", 0.5961, 0.8709, 0.8429], ["La", 0.5865, 0.2228, 0.7333], ["O", 0.6852, 0.335, 0.638], ["La", 0.2989, 0.1803, 0.8512], ["O", 0.3965, 0.6353, 0.8731], ["La", 0.9315, 0.6233, 0.7388], ["O", 0.426, 0.0551, 0.8403], ["O", 0.5363, 0.2455, 0.9032], ["La", 0.1382, 0.5855, 0.6649], ["O", 0.5103, 0.6974, 0.7566], ["O", 0.1436, 0.3256, 0.9635], ["O", 0.1116, 0.2411, 0.7192], ["Hf", 0.6692, 0.0439, 0.6704], ["La", 0.5678, 0.0948, 0.9311], ["O", 0.7856, 0.1836, 0.8361], ["La", 0.2379, 0.2776, 0.6737], ["O", 0.8368, 0.6618, 0.9637], ["Hf", 0.5046, 0.6912, 0.6704], ["O", 0.371, 0.8231, 0.8005], ["O", 0.6783, 0.8279, 0.9637], ["O", 0.365, 0.8503, 0.9085], ["N", 0.6836, 0.861, 0.6463], ["O", 0.3733, 0.0095, 0.7496], ["Hf", 0.4154, 0.033, 0.7947], ["O", 0.2342, 0.7994, 0.6947], ["La", 0.4786, 0.7022, 0.9241], ["La", 0.2212, 0.4231, 0.7923], ["O", 0.3849, 0.3868, 0.7653], ["O", 0.17, 0.5545, 0.8348], ["O", 0.1657, 0.834, 0.6403]]}, "definitions": "The barrier for holes is the channel's valence edge less the insulator's, and that for electrons is the insulator's conduction edge less the channel's. By our own rule, the glass's valence edge passes over one filled level for every 20 anions, which in oxides usually puts it 0.2 to 0.7 eV under the highest, and with nitrogen can put it further. Its conduction edge passes over up to as many empty levels that are spread over fewer than ten atoms.", "run_times": ["r²SCAN and HSE06 on the channel's crystal (8 atoms): 8 s on 16 vCPUs (Intel Xeon).", "melt, quench and vibrations of the glass with PET-MAD, 6 runs (97 atoms): 1,845 to 2,354 s each on 4 vCPUs (AMD EPYC).", "r²SCAN relaxation of the glass in the DFT code, 6 runs (97 atoms): 405 to 953 s each on 16 vCPUs (AMD EPYC, Intel Xeon).", "levels of the glass in the DFT code, once with HSE06 and twice with dielectric-dependent PBE0, 6 runs (97 atoms): 450 to 757 s each on 16 vCPUs (AMD EPYC, Intel Xeon).", "melt and quench of the insulator on the channel with PET-MAD, 10 runs (271 atoms): 576 to 1,571 s each on 16 vCPUs (AMD EPYC, Intel Xeon).", "r²SCAN relaxation of the stack in the DFT code, 10 runs (367 atoms): 285 to 672 s each on 16 vCPUs (AMD EPYC, Intel Xeon)."]}